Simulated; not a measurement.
{"formula": "Y3Cu2Ga", "space_group": "P4/mmm", "property": "relaxed structure and formation energy", "method": {"name": "r²SCAN", "program": "dft", "known_error": "On alloys and other crystals with few anions or none in our tests, it missed measured formation enthalpies by 0.05 eV per atom and volumes by 1.5% on average. Its competing phases and elements may have used any of our builds. Put on one zero, their energies agreed within 0.13 meV per atom in nine of ten, but about one magnetic run in fifty ended in another state."}, "notes": ["A learned potential took the relaxation's first steps, and DFT finished it. No distortion of lower symmetry was looked for, except any that an order of spins or orbitals brings, so the crystal may be unstable against one.", "The hull is built from a list of measured and predicted phases of these elements, in the same method. Most of those were relaxed by a learned potential and then loosely by DFT, which in a few left the potential's cell as it was.", "In our tests the cohesive energies of 22 transition metals missed by 0.4 eV per atom on average, and a compound carries its elements' errors in proportion.", "The states at the Fermi level are averaged over about 0.1 eV.", "A label such as Y1 counts that element's sites, in the structure's order.", "The formation energy is relative to hcp Y (ferromagnetic in r²SCAN, unlike the real metal; the moments lower that metal by about 40 meV per Y atom), fcc Cu and α-Ga."], "caution": "Some of these results are doubtful; see the notes after them.", "structure": {"cell": {"a": 3.485, "c": 10.602}, "sites": [["Y", "1a", 0, 0, 0], ["Y", "2g", 0, 0, 0.3263], ["Cu", "2h", 0.5, 0.5, 0.1647], ["Ga", "1d", 0.5, 0.5, 0.5]], "relaxed_in": "r²SCAN", "before_relaxation": {"source": "a calculated one from the Alexandria database", "space_group": "P4/mmm", "cell": {"a": 3.488, "c": 10.745}, "sites": [["Y", "1a", 0, 0, 0], ["Y", "2g", 0, 0, 0.3268], ["Cu", "2h", 0.5, 0.5, 0.1642], ["Ga", "1d", 0.5, 0.5, 0.5]]}}, "values": {"formation_energy_eV_per_atom": -0.366, "energy_above_hull_meV_per_atom": 51, "cohesive_energy_eV_per_atom": 4.2, "band_gap_eV": 0.0, "states_at_fermi_level_per_eV_per_atom": 0.63, "unenhanced_sommerfeld_coefficient_mJ_per_K2_per_mol_of_atoms": 1.49, "density_g_per_cm3": 5.98, "volume_Å3_per_atom": 21.46, "magnetic_order": "none", "dimensions_of_bonding": 3, "is_polar": false, "nearest_neighbours_Å": {"Y–Cu": 3.0, "Y–Ga": 3.08}, "neighbours": {"Y1": "8 Cu at 3.02 Å and 6 Y (2 at 3.46 and 4 at 3.48 Å)", "Y2": "4 Cu at 3.00 Å, 4 Ga at 3.08 Å and 6 Y (1 at 3.46, 4 at 3.48 and 1 at 3.68 Å)", "Cu": "8 Y (4 at 3.00 and 4 at 3.02 Å) and 5 Cu (4 at 3.48 and 1 at 3.49 Å)", "Ga": "8 Y at 3.08 Å"}, "shortest_distances_of_other_pairs_Å": {"Ga–Ga": 3.48, "Cu–Ga": 3.55}, "lowest_mixture_of_other_formulas": [{"formula": "YCu", "space_group": "Pnma", "share_of_atoms": 0.667, "formation_energy_eV_per_atom": -0.242, "structure_is_from": "the Materials Project"}, {"formula": "YGa", "space_group": "Cmcm", "share_of_atoms": 0.333, "formation_energy_eV_per_atom": -0.764, "structure_is_from": "the Materials Project"}], "energy_above_that_mixture_meV_per_atom": 51}, "notes_on_the_results": {"notes": ["Another structure of this formula, one from Alexandria in space group P-3m1, lies 8 meV per atom below the crystal. That structure has a formation energy of −0.374 eV per atom and 21.5 Å³ per atom, and is listed with 12 atoms in its primitive cell. On its own mesh of k-points, that structure's gap is zero in r²SCAN.", "No lower state came from starting with parallel or opposed spins."]}, "run_times": {"relaxation_and_ground_state": ["The learned potential PET-MAD, first guess at the structure, which DFT may not use (6 atoms): 11 s on 4 vCPUs (AMD EPYC).", "r²SCAN single point, 12 runs: from 7 s (6 atoms, 256 k-points, light settings) to 20 s (12 atoms, 128 k-points, spin-polarised, light settings) on 4 vCPUs (AMD EPYC), summing to 2.7 min.", "r²SCAN relaxation (6 atoms, 288 k-points, 5 steps): 18 s on 4 vCPUs (AMD EPYC).", "r²SCAN single point with band energies (6 atoms, 384 k-points, bands at 164 k-points): 16 s on 4 vCPUs (AMD EPYC).", "Together these used 14 vCPU-minutes."]}}